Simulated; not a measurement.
{"formula": "SnMoO2", "space_group": "P2/c", "property": "orbital make-up of the electronic states", "method": {"name": "r²SCAN+U (U = 2.7 eV on Mo), with Löwdin's projections of the states", "program": "our DFT code", "known_error": "In our tests on eleven compounds of Cr to Ni, VASP's U, which acts on other orbitals than our DFT code's, gave the d states 1 to 9 points more of the valence edge, in one made the lowest empty state another band's, and moved the d states' centre up by up to 0.4 eV and the anion's p down by up to 0.6 in the five where those were compared, while another choice of orbitals often changes a share by 10 to 60% of itself."}, "notes": ["Our DFT code projects the states on free atoms' orbitals, made orthogonal by Löwdin's method, and our own script averages over energy, so counts and shares are approximate.", "A shell's centre is the mean energy of the middle 80% of its filled states, over all its element's atoms, and its marks are the means around their 10% and 90% points. Its count includes its share of the bonds, so a formally empty shell has one too.", "What a shell has below the lowest energy that is counted, as in the 2s bands of N, O and F, is left out, so its count can be short.", "Energies are from the Fermi level, and states are counted down to −12 eV, or −17 for Sn 5s. A shell may have gaps between its marks, so its centre is a mean and needn't be a level. Weight in a distant band can pull a mark far out, and the centre too.", "The U lowers the filled states of the shell that it acts on and raises the empty ones, so these figures depend on its size.", "Densities of states are of both spins, and are converged to about 5%, except beside narrow peaks and in dips. Those at the Fermi level are averaged over about 0.1 eV, so beside a steep edge they take in its tail.", "The rest of the states lies in shells that aren't named, such as most elements' outer s, or in no orbital, as between the atoms. Most metals' empty p shells aren't projected on, so their neighbours' counts and shares take in part of that weight.", "These states are calculated without spin–orbit coupling, which would split Sn 5p.", "The remaining notes are on the crystal's structure and ground state.", "In r²SCAN+U, our DFT code puts Mo₂O₃, of which our lists have no measured sample, 0.2 eV per Mo below a mixture of Mo and MoO₂, with the metal at its fitted energy. VASP, whose U acts on other orbitals, puts it 0.1 eV above. So the energy of a reaction in which trivalent Mo changes its valence is unsure by a few tenths of an eV per Mo, which can bear on the energy above the hull.", "r²SCAN+U can choose the wrong magnetic order, or give one to a crystal that really has none."], "caution": "The crystal's structure or ground state is in some doubt; see the notes after the results.", "values": {"filled_shells": {"Sn 5s": {"electrons_per_atom": 1.5, "centre_eV": -6.41, "lower_mark_eV": -9.8, "upper_mark_eV": -1.3}, "Sn 5p": {"electrons_per_atom": 1.8, "centre_eV": -4.06, "lower_mark_eV": -8.3, "upper_mark_eV": -0.8}, "Mo 4d": {"electrons_per_atom": 4.1, "centre_eV": -3.57, "lower_mark_eV": -6.9, "upper_mark_eV": -1.1}, "O 2p": {"electrons_per_atom": 5.0, "centre_eV": -4.92, "lower_mark_eV": -6.9, "upper_mark_eV": -2.3}}, "states_at_the_fermi_level_per_eV_per_atom": 0.12, "mean_states_per_eV_per_atom_in_ranges_from_the_fermi_level": {"−1.5 to 0 eV": 0.39, "−0.3 to 0 eV": 0.13, "0 to 0.3 eV": 0.12, "0 to 1.5 eV": 0.11}, "shares_at_the_fermi_level_percent": {"Sn 5p": 51, "Sn 5s": 24, "O 2p": 14, "Mo 4d": 7, "the rest": 4}, "states_at_the_fermi_level_per_eV_per_atom_of_its_element": {"Sn 5s": 0.11, "Sn 5p": 0.24, "Mo 4d": 0.032, "O 2p": 0.033}}, "structure": {"cell": {"a": 6.979, "b": 3.209, "c": 5.638, "beta": 105.93}, "sites": [["Sn", "2e", 0, 0.2384, 0.25], ["Mo", "2f", 0.5, 0.7386, 0.25], ["O", "4g", 0.3418, 0.2381, 0.3656]], "relaxed_in": "r²SCAN+U (U = 2.7 eV on Mo)", "starting_structure": "a calculated one from the Alexandria database"}, "ground_state": {"method": "r²SCAN+U", "program": "our DFT code", "energy_above_hull_meV_per_atom": 75, "magnetic_order": "antiferromagnetic"}, "notes_on_the_results": {"notes": ["Within 1.5 eV of the Fermi level the density of states, per eV and atom and averaged over about 0.1 eV, is highest (0.84) at −1.40 eV. It stays above half of that from −1.98 to −0.93 eV, which reaches beyond those 1.5 eV. Within 1.5 eV of the Fermi level it is lowest (0.086) at +0.50 eV.", "The remaining notes are on the crystal's structure and ground state.", "The crystal's relaxation began in space group C2/m with 4 atoms in the primitive cell, and didn't keep that symmetry.", "The electrons with a U may settle in several states, and this is the lowest that a search found in this cell.", "A U works against bonds between atoms of Mo or W, and favours moments in their place. In this crystal, atoms of Mo or W have moments, and their polyhedra share edges or faces. Not all such neighbours really bond. But if these do, their moments, their couplings and the gap may be false, and a form with shorter bonds may be more stable. An oxide may also seem much more stable than it is: of 36 with such moments, the U lowered the energy above the hull in 28, and by over 100 meV per atom in 11.", "The crystal comes out as a metal with its U, which suits insulators: a U favours moments, and an order of charges or orbitals that would open a gap can be missed."]}, "run_times": {"this_property": ["Our DFT code, r²SCAN+U single point with density of states (16 atoms, 252 k-points, 12×12×12 k-mesh for the density of states, spin-polarised): 97 s on 16 vCPUs (AMD EPYC)."]}}